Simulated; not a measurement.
{"formula": "MgSO4", "space_group": "Cmcm", "property": "point defect", "of": {"defect": "interstitial Mg"}, "method": {"name": "HSE06 supercell at one k-point, with the atoms held where r²SCAN left them after a search in PBEsol, and corrected for its size", "program": "VASP 6.6.1, with our DFT code for the band gap and the permittivities, and pydefect 0.10.1 for the correction", "known_error": "This sort of defect wasn't checked systematically, but donors' levels deeper than 0.1 eV were 0.3 eV from measured ones on average, and anion vacancies' 0.5 eV."}, "notes": ["Charges from +2 to 0 were calculated, in a supercell of 96 atoms whose images lie 10.4 Å apart. There, at one mean-value k-point, away from Γ, VASP relaxed seven defect structures with PBEsol, and then, with r²SCAN, the best at each charge that the defect held. A relaxation stops, often at its first step in the second functional, once it is predicted to gain under 4 meV more in the first or 8 meV in the second, and that gain is counted. One that runs out of steps may have up to 50 meV left. The size correction (after Kumagai and Oba) uses a static permittivity of 5.0 to 8.6 by axis.", "Only its likeliest places were calculated, so a lower one may have been missed. Only the nearest neighbours are listed, so longer bonds may be left out.", "The remaining notes are on the crystal's structure and ground state.", "The gap in r²SCAN is typically 20 to 30% too narrow, by our tests."], "caution": "Some of these results are doubtful; see the notes after them.", "values": {"host_band_gap_eV": 7.79, "stable_charges": [2, 0], "further_charges_may_be_stable": true, "transition_levels": [{"charges": "+2/0", "above_valence_band_eV": 4.85, "below_conduction_band_eV": 2.94}]}, "structure": {"cell": {"a": 5.184, "b": 7.899, "c": 6.464}, "sites": [["Mg", "4a", 0, 0, 0], ["S", "4c", 0, 0.351, 0.25], ["O", "8f", 0, 0.2493, 0.0621], ["O", "8g", 0.2346, 0.4622, 0.25]], "relaxed_in": "r²SCAN", "starting_structure": "a measured one from the Crystallography Open Database"}, "ground_state": {"method": "r²SCAN", "program": "our DFT code", "energy_above_hull_meV_per_atom": 0, "magnetic_order": "none"}, "notes_on_the_results": {"notes": ["VASP then ran HSE06 on three of the defect's structures and on the perfect cell, with the atoms held. Those are the states that were stable in r²SCAN or might become so, and the hybrid hasn't tested any other charge. The valence-band top is the perfect cell's highest level, moved by r²SCAN's step from its k-point to the true top, and the gap of 7.8 eV is HSE06's by our DFT code.", "As the Fermi level rises through the gap, the defect's charge goes from +2 to 0. (+2/0) lies 4.85 eV above the valence-band top and 2.94 eV below the conduction-band bottom. It takes more than one electron at once (negative U), and there the charge +1 lies 0.50 eV higher. No negative state was found to be stable in the gap.", "Counting from the valence-band top, the study from r²SCAN's energies, in the same gap, has (+2/0) at 4.73 eV.", "At a charge of +2, it has 6 O at 1.99 to 2.27 Å. At a charge of 0, it has 6 O at 1.88 to 2.19 Å, and one O atom has moved 1.0 Å off its site.", "At a charge of 0, HSE06 leaves a force of 1.0 eV/Å, net of any in the perfect cell, on an atom, so that state might gain up to some tenths of an eV by relaxing.", "No run was made at a negative charge, since the search stops where PBEsol shows no level of the defect's own for more electrons, so such a state isn't ruled out.", "HSE06 often makes so wide a gap too narrow, by a few tenths of an eV or, in the widest, by over 2 eV, so levels may lie further from one edge or both than is given, and one just inside the true gap may be missed."]}, "run_times": {"this_property": ["Our DFT code, r²SCAN single point (12 atoms, 72 k-points): 6 s on 4 vCPUs (AMD EPYC).", "Our DFT code, HSE06 single point with band energies (12 atoms, 48 k-points, bands at 1 k-point): 16 s on 16 vCPUs (AMD EPYC).", "Our DFT code, r²SCAN single point with band energies (12 atoms, 180 k-points, bands at 4 k-points): 10 s on 4 vCPUs (AMD EPYC).", "Our DFT code, r²SCAN DFPT Γ-point phonons, permittivity and Born charges with their ground state (12 atoms, 72 k-points, further k-points of its own for the field's response): 17 s on 16 vCPUs (AMD EPYC).", "pydefect, finite-size charge corrections, 9 runs: 2 to 4 s each on 4 vCPUs, summing to 25 s.", "Its runs, timed or not, include those on the perfect crystal, and the semilocal search for the defect's structures."]}}